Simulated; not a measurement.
{"formula": "Ta2ZnC", "space_group": "P6_3/mmc", "property": "relaxed structure and formation energy", "method": {"name": "r²SCAN", "program": "dft", "known_error": "On alloys and other crystals with few anions or none in our tests, it missed measured formation enthalpies by 0.05 eV per atom and volumes by 1.5% on average. Its competing phases and elements may have used any of our builds. Put on one zero, their energies agreed within 0.13 meV per atom in nine of ten, but about one magnetic run in fifty ended in another state."}, "notes": ["A learned potential took the relaxation's first steps, and DFT finished it. No distortion of lower symmetry was looked for, except any that an order of spins or orbitals brings, so the crystal may be unstable against one.", "The values with spin–orbit coupling rest on a further run, with no atom moved. All the others leave it out.", "The hull is built from a list of measured and predicted phases of these elements, in the same method. Most of those were relaxed by a learned potential and then loosely by DFT, which in a few left the potential's cell as it was.", "In our tests the cohesive energies of 22 transition metals missed by 0.4 eV per atom on average, and a compound carries its elements' errors in proportion.", "The states at the Fermi level are averaged over about 0.1 eV.", "The formation energy is relative to bcc Ta, hcp Zn and graphite.", "Our list of phases has no other structure of this formula, so none was compared."], "values": {"formation_energy_eV_per_atom": -0.447, "energy_above_hull_meV_per_atom": 79, "cohesive_energy_eV_per_atom": 6.7, "band_gap_eV": 0.0, "states_at_fermi_level_per_eV_per_atom": 0.23, "unenhanced_sommerfeld_coefficient_mJ_per_K2_per_mol_of_atoms": 0.55, "density_g_per_cm3": 12.82, "volume_Å3_per_atom": 14.23, "magnetic_order": "none", "formation_energy_with_spin_orbit_eV_per_atom": -0.455, "band_gap_with_spin_orbit_eV": 0.0, "states_at_fermi_level_with_spin_orbit_per_eV_per_atom": 0.17, "dimensions_of_bonding": 3, "is_polar": false, "nearest_neighbours_Å": {"Ta–C": 2.17, "Ta–Zn": 2.83}, "neighbours": {"Ta": "3 C at 2.17 Å, 3 Zn at 2.83 Å and 9 Ta (3 at 3.02 and 6 at 3.11 Å)", "Zn": "6 Ta at 2.83 Å and 6 Zn at 3.11 Å [anticuboctahedron]", "C": "6 Ta at 2.17 Å [CTa₆ octahedron]"}, "lowest_mixture_of_other_formulas": [{"formula": "Ta3Zn3C", "space_group": "Fd-3m", "share_of_atoms": 0.583, "formation_energy_eV_per_atom": -0.394, "structure_is_from": "Alexandria"}, {"formula": "Ta4C3", "space_group": "R-3m", "share_of_atoms": 0.292, "formation_energy_eV_per_atom": -0.715, "structure_is_from": "our own calculations"}, {"formula": "Ta2C", "space_group": "P-3m1", "share_of_atoms": 0.125, "formation_energy_eV_per_atom": -0.698, "structure_is_from": "the Materials Project"}], "energy_above_that_mixture_meV_per_atom": 79}, "structure": {"cell": {"a": 3.106, "c": 13.627}, "sites": [["Ta", "4f", "1/3", "2/3", 0.5893], ["Zn", "2c", "1/3", "2/3", 0.25], ["C", "2a", 0, 0, 0]], "relaxed_in": "r²SCAN", "before_relaxation": {"source": "a calculated one from the Open Quantum Materials Database", "space_group": "P6_3/mmc", "cell": {"a": 3.122, "c": 13.729}, "sites": [["Ta", "4f", "1/3", "2/3", 0.5888], ["Zn", "2c", "1/3", "2/3", 0.25], ["C", "2a", 0, 0, 0]]}}, "notes_on_the_results": {"notes": ["Through its 3 C, Ta shares edges with 3 Ta, and corners with 9 Ta (Ta–C–Ta 92 to 180°). That count leaves out Zn.", "No lower state came from starting with parallel spins.", "Its electrons could fill whole bands, but these overlap the next by at least 0.72 eV."]}, "run_times": {"relaxation_and_ground_state": ["The learned potential PET-MAD, first guess at the structure, which DFT may not use (8 atoms): 13 s on 4 vCPUs (AMD EPYC).", "r²SCAN single point, 5 runs (8 atoms): from 7 s (363 k-points, light settings) to 16 s (1,024 k-points) on 4 vCPUs (AMD EPYC), summing to 50 s.", "r²SCAN relaxation (8 atoms, 432 k-points, 5 steps): 15 s on 4 vCPUs (AMD EPYC).", "r²SCAN relaxation (8 atoms, 1,024 k-points, 5 steps): 8 s on 16 vCPUs (AMD EPYC).", "r²SCAN single point with band energies (8 atoms, 507 k-points, bands at 164 k-points): 15 s on 4 vCPUs (AMD EPYC).", "r²SCAN single point with density of states (8 atoms, 300 k-points, 2,400-point k-mesh for the density of states): 11 s on 4 vCPUs (AMD EPYC).", "r²SCAN+SOC single point with density of states (8 atoms, 300 k-points, 2,400-point k-mesh for the density of states): 14 s on 16 vCPUs (AMD EPYC).", "Together these used 13 vCPU-minutes."]}}